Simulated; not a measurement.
{"formula": "Sr2LuIrO6", "space_group": "P2_1/c", "property": "Bader charges", "method": {"name": "r²SCAN, with Bader's analysis of the density", "program": "our DFT code", "known_error": "In our tests on over 100 crystals, our DFT code's and VASP's mean charges of an element differed by 0.01 e in the median, and by about 0.3 e at most, in perchlorates, where our DFT code's match a calculation with all the electrons."}, "notes": ["A Bader charge is not an oxidation state: in a salt it's usually smaller, and in an alloy it also counts how the atoms share the space.", "Our own script averages the atoms' charges, and gives any maximum of the density on a bond between two like atoms of a non-metal or metalloid to those atoms.", "Electrons between the atoms, as in an electride, count as an atom's unless the density has a maximum there.", "The values leave out spin–orbit coupling.", "The remaining notes are on the crystal's structure and ground state.", "Without a U, r²SCAN can turn an insulating oxide or halide with moments into a metal.", "The magnetic orders were compared without spin–orbit coupling, which is strong on Ir, and can change which is lowest.", "r²SCAN can give a metal moments that are too large, or that the real one lacks, and can choose the wrong order."], "caution": "The crystal's structure or ground state is in some doubt; see the notes after the results.", "values": {"mean_charges_e": {"Sr": 1.63, "Lu": 2.16, "Ir": 2.05, "O": -1.24}, "mean_basin_volumes_Å3": {"Sr": 16.3, "Lu": 11.2, "Ir": 11.1, "O": 13.2}}, "structure": {"cell": {"a": 5.744, "b": 5.744, "c": 9.919, "beta": 125.1}, "sites": [["Sr", "4e", 0.2566, 0.0278, 0.7511], ["Lu", "2a", 0, 0, 0], ["Ir", "2d", 0.5, 0, 0.5], ["O", "4e", 0.1993, 0.0107, 0.2626], ["O", "4e", 0.2641, 0.7068, 0.0327], ["O", "4e", 0.3287, 0.2301, 0.0338]], "relaxed_in": "r²SCAN", "starting_structure": "a calculated one from the Materials Project"}, "ground_state": {"method": "r²SCAN", "program": "our DFT code", "energy_above_hull_meV_per_atom": 0, "magnetic_order": "ferromagnetic"}, "notes_on_the_results": {"notes": ["The remaining notes are on the crystal's structure and ground state.", "The gap depends on the magnetic order: on the k-points of the final runs in r²SCAN, an order with opposed spins at +18.1 meV per Ir has a gap of about 0.3 eV, where the given order has none.", "Spin–orbit coupling takes the ground state's density of states at the Fermi level from 0.32 to 0.24 per eV per atom.", "By the formula's charges, its Ir has four 5d electrons, and in an octahedron spin–orbit coupling usually leaves such an ion with no moment (J = 0). So the real crystal may well have no moments on Ir, and no order of them. In our tests K₂OsBr₆ and Ba₂YIrO₆ kept their moments even with the coupling, though both are really non-magnetic (Warzanowski et al., doi:10.1103/PhysRevB.108.125120, 2023; and Hammerath et al., arXiv:1707.06027, 2017)."]}, "run_times": {"this_property": ["Our DFT code, r²SCAN single point with Bader charges (20 atoms, 576 k-points, spin-polarised): 2.5 min on 16 vCPUs (AMD EPYC)."]}}